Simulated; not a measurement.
{"formula": "Ti2MnCo3", "space_group": "P6_3/mmc", "property": "relaxed structure and formation energy", "method": {"name": "r²SCAN", "program": "dft", "known_error": "On magnetic metals in our tests, it missed measured formation enthalpies by 0.08 eV per atom and volumes by 2% on average. Its competing phases and elements may have used any of our builds. Put on one zero, their energies agreed within 0.13 meV per atom in nine of ten, but about one magnetic run in fifty ended in another state."}, "notes": ["A learned potential took the relaxation's first steps, and DFT finished it. No distortion of lower symmetry was looked for, except any that an order of spins or orbitals brings, so the crystal may be unstable against one.", "The hull is built from a list of measured and predicted phases of these elements, in the same method. Most of those were relaxed by a learned potential and then loosely by DFT, which in a few left the potential's cell as it was.", "In our tests the cohesive energies of 22 transition metals missed by 0.4 eV per atom on average, and a compound carries its elements' errors in proportion.", "The states at the Fermi level are averaged over about 0.1 eV.", "The formation energy is relative to ω-Ti (lower in r²SCAN than its usual form), antiferromagnetic δ-Mn (lower in r²SCAN than its usual form) and ferromagnetic fcc Co (lower in r²SCAN than its usual form).", "r²SCAN puts the magnetic metals Cr, Fe and Co too low in energy beside many of their compounds, so one that has been made can seem unstable, most of all where that element is among its competing phases. In our tests, the formation energies of CoSb, Co₂P, Zr₂Co, HfCo₂, FeGe, FeSi and Cr₃Si lay about 0.1 to 0.2 eV per atom above measured ones, but those of Pt's alloys with Cr or Fe (CrPt₃, FePt, FePt₃ and Fe₃Pt) lay about as far below.", "r²SCAN can give a metal moments that are too large, or that the real one lacks, and can choose the wrong order."], "values": {"formation_energy_eV_per_atom": -0.226, "energy_above_hull_meV_per_atom": 174, "cohesive_energy_eV_per_atom": 4.69, "band_gap_eV": 0.0, "states_at_fermi_level_per_eV_per_atom": 0.9, "unenhanced_sommerfeld_coefficient_mJ_per_K2_per_mol_of_atoms": 2.11, "density_g_per_cm3": 7.1, "volume_Å3_per_atom": 12.77, "magnetic_order": "ferrimagnetic", "kind_of_order_is_decided_in_this_method": true, "net_moment_μB_per_formula_unit": 4.19, "dimensions_of_bonding": 3, "is_polar": false, "nearest_neighbours_Å": {"Co–Co": 2.34, "Mn–Co": 2.38, "Ti–Co": 2.69}, "neighbours": {"Ti": "9 Co (3 at 2.69 and 6 at 2.83 Å), 3 Mn at 2.81 Å and 4 Ti (3 at 2.91 and 1 at 2.97 Å)", "Mn": "6 Co at 2.38 Å and 6 Ti at 2.81 Å [icosahedron]", "Co": "4 Co (2 at 2.34 and 2 at 2.48 Å), 2 Mn at 2.38 Å and 6 Ti (2 at 2.69 and 4 at 2.83 Å) [icosahedron]"}, "shortest_distances_of_other_pairs_Å": {"Mn–Mn": 3.82}, "lowest_mixture_of_other_formulas": [{"formula": "Ti3MnCo4", "space_group": "R-3m", "share_of_atoms": 0.667, "formation_energy_eV_per_atom": -0.407, "structure_is_from": "Alexandria"}, {"formula": "TiMnCo2", "space_group": "Fm-3m", "share_of_atoms": 0.333, "formation_energy_eV_per_atom": -0.378, "structure_is_from": "the Materials Project"}], "energy_above_that_mixture_meV_per_atom": 171}, "structure": {"cell": {"a": 4.815, "c": 7.632}, "sites": [["Ti", "4f", "1/3", "2/3", 0.0554], ["Mn", "2a", 0, 0, 0], ["Co", "6h", 0.8286, 0.6572, 0.25]], "relaxed_in": "r²SCAN", "before_relaxation": {"source": "a calculated one from the Alexandria database", "space_group": "P6_3/mmc", "cell": {"a": 4.731, "c": 7.6}, "sites": [["Ti", "4f", "1/3", "2/3", 0.0638], ["Mn", "2a", 0, 0, 0], ["Co", "6h", 0.8298, 0.6596, 0.25]]}}, "notes_on_the_results": {"notes": ["The crystal lies 174 meV per atom above another structure of this formula, one built by analogy with a form of Ti₂Co₃Ga, in space group P-3m1. That structure has a formation energy of −0.400 eV per atom and 12.8 Å³ per atom, and is listed with 12 atoms in its primitive cell. On its own mesh of k-points, that structure's gap is zero in r²SCAN.", "The relaxed crystal is itself among the listed phases, one from Alexandria."]}, "run_times": {"relaxation_and_ground_state": ["The learned potential PET-OMat, first guess at the structure, which DFT may not use (12 atoms): 10 s on 4 vCPUs (Intel Xeon).", "r²SCAN single point, 3 runs (12 atoms, spin-polarised): from 30 s (75 k-points) to 64 s (320 k-points, light settings) on 4 vCPUs (Intel Xeon), summing to 2.5 min.", "r²SCAN relaxation, 3 runs (spin-polarised, 6 steps): from 10 s (12 atoms, 320 k-points) to 64 s (24 atoms, 128 k-points) on 16 vCPUs, summing to 1.9 min.", "r²SCAN single point, 7 runs (12 atoms, 320 k-points, light settings): from 11 s to 95 s (spin-polarised) on 4 vCPUs (Intel Xeon), summing to 4.1 min.", "r²SCAN single point, 11 runs (spin-polarised): from 10 s (12 atoms, 320 k-points, light settings) to 59 s (24 atoms, 160 k-points, light settings) on 16 vCPUs, summing to 5.5 min.", "r²SCAN single point with band energies (12 atoms, 700 k-points, bands at 138 k-points, spin-polarised): 24 s on 16 vCPUs (Intel Xeon).", "Together these used 2.5 vCPU-hours."]}}